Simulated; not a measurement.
{"formula": "WTeO6", "space_group": "R-3", "property": "electronic permittivity and Born charges", "method": {"name": "HSE06 perturbation theory, with the ions held, on the structure from r²SCAN", "program": "dft", "known_error": "In our tests of HSE06 on 19 crystals without moments, the electronic permittivity was typically 2% from the measured one, and at worst 35% too low."}, "notes": ["The indices and the reflectance, at normal incidence, hold well below the gap and above the vibrations, and the polarisability is by Clausius and Mossotti's relation. A single permittivity is a mean over directions, and the single index and the reflectance follow from the mean electronic permittivity. The principal indices are listed lowest first, and the birefringence is their spread.", "Tensors have x along a and y in the plane of a and b, and a Born tensor is that of the atom at its site's listed position, with a row for each direction of the field.", "The structure's stability wasn't tested in HSE06.", "The values leave out spin–orbit coupling.", "The remaining notes are on the crystal's structure and ground state.", "The gap in r²SCAN is typically 20 to 30% too narrow, by our tests."], "structure": {"cell": {"a": 5.069, "c": 13.114}, "sites": [["W", "3a", 0, 0, 0], ["Te", "3b", 0, 0, 0.5], ["O", "18f", 0.0003, 0.3964, 0.2504]], "relaxed_in": "r²SCAN", "starting_structure": "a calculated one from the Alexandria database"}, "values": {"electronic_permittivity": 4.88, "refractive_index": 2.21, "principal_refractive_indices": [2.192, 2.192, 2.244], "birefringence": 0.052, "reflectance_below_the_gap": 0.142, "electronic_polarisability_Å3_per_formula_unit": 13.1, "electronic_permittivity_tensor": [[4.8, 0, 0], [0, 4.8, 0], [0, 0, 5.03]], "born_charges_e": [{"site": "W", "mean": 8.59, "tensor": [[8.47, -1.99, 0], [1.99, 8.47, 0], [0, 0, 8.84]]}, {"site": "Te", "mean": 7.69, "tensor": [[7.44, 1.73, 0], [-1.73, 7.44, 0], [0, 0, 8.21]]}, {"site": "O", "mean": -2.71, "tensor": [[-3.6, -0.83, 1.8], [-0.92, -1.71, 0.77], [1.86, 0.64, -2.84]]}]}, "ground_state": {"method": "r²SCAN", "program": "dft", "energy_above_hull_meV_per_atom": 22, "magnetic_order": "none"}, "run_times": {"this_property": ["HSE06 single point (8 atoms, 50 k-points): 4 s on 16 vCPUs (AMD EPYC).", "HSE06 DFPT permittivity and Born charges with their ground state (8 atoms, 50 k-points, further k-points of its own for the field's response): 24 s on 16 vCPUs (Intel Xeon).", "Together these used 7.5 vCPU-minutes."]}}